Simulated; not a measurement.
{"subject": "Segregation of F as an interstitial to the coincidence interface of Si-terminated CoSi2(111) with β-Si3N4(0001)", "series": ["Guests as interstitials at the coincidence interface of Si-terminated CoSi2(111) with β-Si3N4(0001), in which the guest changes", "F as an interstitial at the interfaces of CoSi2 (fluorite), in which the other material or the faces that meet changes"], "method": "Plane-wave PAW r²SCAN, at a cutoff of 570 eV, with no spin–orbit coupling, zero-point energy or entropy. The periodic cell has 116 sites and one guest for every 0.49 nm² of the interface, 7.5 Å from its images. Its size is fixed, and its second interface, whose atoms are held, is 15.3 Å away across the CoSi2. The learned potential PET-MAD proposed forms at the interface from 61 starts. r²SCAN relaxed 7 of those forms, mostly the likeliest to be lowest. The perfect crystal, in a cell of 96 sites, was searched likewise. The potential also started the guest on the host's sites, with that atom pushed into a hole or onto the face, and in further holes. Forms that DFT found lower from those are included. Throughout, the perfect crystal included, the guest is an added atom. It may prefer another sort of site, which isn't compared here. A guest beside a vacancy wasn't tried, and a large one may lie lower there. Nor was it tried on the sites of the Si3N4 or inside that, where it may lie lower. Relaxations ran to 0.015 eV/Å, looser than the program's default, on 6 k-points with a Gaussian smearing of 0.25 eV. Each energy is a single point on 42 k-points, at a smearing of 0.15 eV, with a search for lower electronic states, extrapolated to no smearing. In those the program solves a few k-points and interpolates to the rest, which isn't its default, and the search's trials take a coarser mesh. The other cells' meshes are about as dense. The other methods are such single points on r²SCAN's lowest structures, scaled to their own volume of CoSi2: PBEsol (510 eV, lengths × 0.9993) and RPBE (510 eV, lengths × 1.0144). Neighbours are an element's atoms up to 1.25 times as far as its nearest. A segregation energy is a form's energy less that of the guest's lowest form in the perfect crystal, so a negative one means that the interface binds it. Whether the guest would dissolve or precipitate isn't tested.", "known_errors": "In our tests on 6 cases at interfaces, twice the area moved the lowest segregation energy by 0.04 eV on average (8% of the mean size, and at most 0.11 eV), and the change in the work of separation by 0.07 eV on average (8% of the mean size, and at most 0.18 eV). Harder searches on other potentials found a form over 0.05 eV lower, in the bulk or at the interface, in none of 20 random cases, and on the faces in 4 of 20. None of those tests had a compound wire or SiO2. An added guest in a conducting compound has many forms. ", "lab_check": "Too few measurements could be compared to pass or fail our segregation energies at interfaces. Against the only one, a loosely measured enthalpy at Al's interface with Al₂O₃, r²SCAN bound the guest too weakly, by 57% of the measured size.", "clean_interface": {"method": "r²SCAN", "surface_cells_of_wire_and_partner": [4, 1], "angle_between_their_shortest_lattice_vectors_deg": 0.0, "wire_strain_percent": 0, "partner_principal_strains_percent": [-1.2, -1.2], "wire_thickness_A": 15.3, "partner_thickness_A": 11.9, "wire_atoms_in_a_full_layer": 12, "wire_atoms_added_at_the_interface": 0, "wires_outer_layers": [{"atoms": 12, "spacing_from_the_partners_first_layer_A": 2.38}], "pairs_across_the_interface": {"Co-N": {"shortest_A": 2.93}, "Co-Si": {"shortest_A": 2.3, "within_2.84_A": {"pairs_per_nm2": 6.1, "mean_A": 2.3}}, "Si-N": {"shortest_A": 1.77, "within_2.18_A": {"pairs_per_nm2": 8.2, "mean_A": 1.8}}, "Si-Si": {"shortest_A": 2.6, "within_2.66_A": {"pairs_per_nm2": 6.1, "mean_A": 2.6}}}, "a_layer_of_the_wire": "It has 3 planes, over which its values are means. The outermost plane is 1.64 Å from the partner's first layer.", "work_of_separation_J_m2": 3.08, "work_of_parting_one_layer_within_the_wire_J_m2": 3.13, "found_by": "learned potentials' searches over translations and the number of the wire's formula units, with the lowest forms relaxed in r²SCAN. The orientation and termination were chosen, and the interface was kept sharp."}, "doubts": ["Some of these results are doubtful; see the notes after them."], "in_the_perfect_crystal": [{"form": "near a site of Co, whose atom it has pushed into a hole", "r²SCAN": {"site_without_the_guest": {"neighbours": "8 Si at a mean 2.30 Å", "Voronoi_volume_A3": 10.6}, "guest_to_the_pushed_atom_A": 3.18, "guest_off_that_site_A": 0.95, "guest_to_neighbours_A": {"Si": [1.85, 1.86]}, "guest_Voronoi_volume_A3": 13.8, "largest_move_of_the_host_but_for_the_pushed_atom_A": 0.26, "guest_Bader_charge_e": -0.99}}, {"form": "interstitial", "r²SCAN": {"nearest_site_of_the_clean_cell_A": 1.36, "guest_to_neighbours_A": {"Si": [1.79, 1.79], "Co": [1.9]}, "guest_Voronoi_volume_A3": 11.8, "largest_move_of_the_host_A": 0.53, "guest_Bader_charge_e": -0.97, "above_the_lowest_eV": 1.11}}], "at_the_interface": [{"form": "interstitial, on the plane", "such_places_per_nm2": 6.13, "r²SCAN": {"nearest_site_of_the_clean_cell_A": 1.73, "guest_to_neighbours_A": {"Si": [1.73], "Co": [1.9], "N": [2.32, 2.5, 2.64]}, "guest_Voronoi_volume_A3": 12.5, "largest_move_of_the_host_A": 0.3, "guest_Bader_charge_e": -0.87, "segregation_energy_eV": -1.81}}, {"form": "interstitial, on the plane", "such_places_per_nm2": 6.13, "r²SCAN": {"nearest_site_of_the_clean_cell_A": 1.34, "guest_to_neighbours_A": {"Si": [1.64, 1.93], "Co": [2.11]}, "guest_Voronoi_volume_A3": 12.4, "largest_move_of_the_host_A": 0.53, "guest_Bader_charge_e": -0.95, "segregation_energy_eV": -1.36}}, {"form": "interstitial, 0.8 Å from the plane, towards the Si3N4", "such_places_per_nm2": 2.04, "r²SCAN": {"nearest_site_of_the_clean_cell_A": 2.21, "guest_to_neighbours_A": {"Si": [1.73]}, "guest_Voronoi_volume_A3": 13.0, "largest_move_of_the_host_A": 0.79, "guest_Bader_charge_e": -0.91, "segregation_energy_eV": -1.3}}, {"form": "interstitial, 1.6 Å from the plane", "such_places_per_nm2": 6.13, "r²SCAN": {"nearest_site_of_the_clean_cell_A": 1.29, "guest_to_neighbours_A": {"Si": [1.79, 1.82], "Co": [1.94]}, "guest_Voronoi_volume_A3": 11.3, "largest_move_of_the_host_A": 0.7, "guest_Bader_charge_e": -0.96, "segregation_energy_eV": -0.21}}], "lowest_form": {"segregation_energy_eV": {"r²SCAN": -1.81, "PBEsol": -1.68, "RPBE": -1.59}, "agreement": "The methods agree on the sign. In r²SCAN, PBEsol and RPBE the interface binds the guest. They span 0.22 eV, or 12% of the largest."}, "cohesion": {"method": "The cell is parted between its two materials by 13 Å of vacuum, with a dipole correction, and relaxed. The change in the work of separation is the guest's energy on the faces less that in its lowest form at the interface (Rice and Wang's measure), so a positive one strengthens it and a negative one embrittles it. This is ideal brittle parting, with no plasticity, and it matters only as far as the guest gathers there. r²SCAN relaxed 2 of the potential's forms on the faces. The two materials stay joined at the cell's second interface.", "lab_check": "This sort missed its lab check, of the sign of a guest's effect on adhesion. With the guest in the lowest form that counted on either face, r²SCAN (in some cases r²SCAN+rVV10) had the right sign in 12 of 13 cases where it lowers a measured adhesion, and in 6 of 11 where it raises one (3 of 11 before we found values on oxides' faces unsound, and stopped counting them). With the guest kept on the wire's face those were 9 of 13 and 9 of 11. Most of the measurements are loose, and a bare face can be far more reactive than a real one.", "doubts": ["Some of these results are doubtful; see the notes after them."], "with_the_guest_on_the_face_of_the_wire": {"form": "added, 1.6 Å beyond the outermost plane of the face of CoSi2", "r²SCAN": {"guest_to_neighbours_A": {"Si": [1.61]}, "largest_move_of_the_host_A": 0.1, "guest_Bader_charge_e": -0.87, "change_in_work_function_eV": 0.36, "segregation_energy_eV": -3.3}, "change_in_work_of_separation_eV_per_guest": {"r²SCAN": -1.49, "PBEsol": -1.52, "RPBE": -1.75}, "at_this_coverage": {"r²SCAN": {"J_m2": -0.49, "percent_of_the_clean_work": -15.8}}, "agreement": "The methods agree on the sign. In r²SCAN, PBEsol and RPBE it lowers the work of this parting, which isn't the easiest. They span 0.26 eV, or 15% of the largest."}, "with_the_guest_on_the_face_of_the_other_material": {"form": "added, 1.1 Å beyond the outermost plane of the face of Si3N4", "r²SCAN": {"guest_to_neighbours_A": {"Si": [1.57]}, "largest_move_of_the_host_A": 0.37, "guest_Bader_charge_e": -0.87, "change_in_work_function_eV": 2.03, "segregation_energy_eV": -3.81}, "change_in_work_of_separation_eV_per_guest": {"r²SCAN": -2.0, "PBEsol": -1.97, "RPBE": -2.19}, "at_this_coverage": {"r²SCAN": {"J_m2": -0.65, "percent_of_the_clean_work": -21.3}}, "agreement": "The methods agree on the sign. In r²SCAN, PBEsol and RPBE it lowers the work of separation of the interface. They span 0.22 eV, or 10% of the largest."}, "notes_on_the_results": {"doubts": ["In r²SCAN, on the faces, the final single point has forces of up to 0.59 eV/Å, so the form may lie somewhat lower.", "So its faces are metastable, and the value of a guest that disturbs them is unsure by up to about 0.8 eV.", "The bare Si3N4 is rough and soft. "]}}, "structure": {"about": "The lowest form at the interface, relaxed in r²SCAN, in Å, from the guest outwards. The interface is normal to z.", "cell": [[7.517, 0.0, 0.0], [-3.759, 6.51, 0.0], [3.759, -2.17, 27.273]], "atoms": "F 0.00 0.00 0.00; Si -0.25 1.62 -0.56; Co 0.00 -0.87 -1.69; N -0.96 1.83 1.03; N -0.08 -0.54 2.44; N 2.29 -0.94 0.92; Si -0.23 1.17 2.41; Si 2.08 -1.62 -0.71; Si -1.87 -2.01 -0.75; Si -1.80 0.54 -2.34; N -1.44 -2.48 0.91; Si 1.92 0.25 -2.35; Si 1.45 -1.27 2.38; Si -1.43 -1.57 2.37; Si 2.06 2.32 0.81; Co 1.65 2.34 -1.46; N 1.36 1.80 2.33; Si -2.40 2.69 0.85; N -2.84 -0.60 2.32; Co -2.05 2.83 -1.47; Si -0.24 -2.93 -2.40; Co -3.50 -0.68 -1.46; Si 3.86 -0.27 0.81; N 1.20 -2.96 2.36; Si -0.02 -0.75 -3.91; N -3.82 1.55 0.80; Si -3.81 1.49 -1.06; N -1.04 1.66 3.85; N 2.33 -0.84 3.81; N -1.47 -2.54 3.81; Si 1.78 2.50 -3.83; Si 2.14 2.26 3.80; Co -1.87 0.43 -4.58; Co 1.89 0.33 -4.61; Si -1.93 2.61 -3.83; Si 3.72 -2.84 -2.27; Si -2.47 2.62 3.81; N -0.06 -0.58 5.29; Si -0.26 1.12 5.29; Si 3.79 -0.70 -3.81; Si 3.89 -0.13 3.79; Si 0.00 1.47 -5.38; N -3.81 1.57 3.79; Si 1.51 -1.26 5.28; Si -1.43 -1.62 5.27; N 1.32 1.81 5.26; Si 1.81 -1.83 -5.39; Si -1.93 -1.76 -5.37; N -2.82 -0.61 5.25; N 1.31 -2.96 5.28; Co 3.71 -2.86 -4.59; Si -3.78 1.43 -5.39; Co -3.86 3.57 -4.64; N -1.05 1.60 6.75; Si 1.84 0.40 -6.91; Si -1.91 0.41 -6.90; N 2.33 -0.83 6.74; N -1.45 -2.55 6.73; Si 2.13 2.25 6.72; Si -2.44 2.60 6.72; Si 3.91 -0.13 6.71; Si -0.04 3.66 -6.90; Co -0.04 1.49 -7.67; N -3.81 1.57 6.71; Co 1.84 -1.76 -7.67; Co -1.92 -1.76 -7.67; N -0.05 -0.60 8.21; Si -0.24 1.10 8.20; Si 1.51 -1.29 8.20; Si -0.04 -0.67 -8.43; Si -1.43 -1.61 8.20; N 1.32 1.81 8.18; Co -3.79 1.48 -7.68; Si -3.80 3.65 -6.93; N 1.34 -2.99 8.19; Si -1.92 2.58 -8.43; Si -3.79 -0.68 -8.44; N 4.69 -0.62 8.18; N -1.02 1.56 9.66; N 2.31 -0.85 9.66; Si -0.07 1.52 -9.95; Si 2.16 2.27 9.62; Si 1.85 -1.70 -9.96; Si -1.90 -1.75 -9.95; Si 3.86 -0.13 9.62; N 3.71 1.56 9.62; Si -5.68 2.57 -8.43; Si 1.34 -3.96 9.62; Co -0.04 -0.64 -10.73; Si -3.80 1.52 -9.97; N -0.05 -0.61 11.17; Co -1.95 2.65 -10.74; Si -0.21 1.20 11.17; N 1.37 1.85 11.06; Si 1.60 -1.37 11.17; Co -3.75 -0.64 -10.74; Si -1.54 -1.65 11.17; N 1.36 -3.07 11.06; Si 1.84 0.40 -11.50; Si -1.88 0.48 -11.50; N 6.08 -2.53 9.66; Si -0.04 3.69 -11.40; N 4.63 -0.60 11.06; Co -5.70 2.57 -10.73; Si -3.86 3.72 -11.50; Si -0.05 -0.61 13.04; Si -0.05 -0.61 -13.08; Si 3.91 -0.61 12.68; Si 1.73 -3.69 12.68; Si -2.02 2.79 -12.99; Si -3.64 -0.60 -12.99; Co -0.32 1.58 13.44; Co 1.98 -1.47 13.44; Co 3.71 1.56 13.61; Si 5.49 -4.03 12.68; Si -5.77 2.50 -12.99; Co 5.70 -1.93 13.44"}, "notes_on_the_results": {"doubts": ["This cell is only 7.5 Å wide, so its energies depend on the coverage. "]}, "run_times": ["relaxations with the learned potential PET-MAD, which propose the guest's sites, 4 runs (96 to 116 atoms): 121 to 328 s each on 16 vCPUs (AMD EPYC, Intel Xeon).", "r²SCAN relaxation, 24 runs (96 to 117 atoms): 108 to 571 s each on 8 vCPUs (AMD EPYC, Intel Xeon).", "r²SCAN single point, with a search for lower electronic states, in the DFT code, 8 runs (96 to 117 atoms): 454 to 3,707 s each on 8 vCPUs (AMD EPYC, Intel Xeon).", "PBEsol stresses of the perfect crystal, for its lattice, in the DFT code (3 atoms): 6 s on 16 vCPUs (AMD EPYC).", "PBEsol single point, with a search for lower electronic states, in the DFT code, 4 runs (96 to 117 atoms): 263 to 1,446 s each on 8 vCPUs (AMD EPYC, Intel Xeon).", "RPBE stresses of the perfect crystal, for its lattice, in the DFT code (3 atoms): 6 s on 16 vCPUs (AMD EPYC).", "RPBE single point, with a search for lower electronic states, in the DFT code, 4 runs (96 to 117 atoms): 343 to 1,229 s each on 8 vCPUs (AMD EPYC, Intel Xeon).", "r²SCAN single point, with a search for lower electronic states, in the DFT code, 3 runs (116 to 117 atoms): 559 to 1,236 s each on 16 vCPUs (AMD EPYC, Intel Xeon).", "PBEsol single point, with a search for lower electronic states, in the DFT code, 3 runs (116 to 117 atoms): 404 to 450 s each on 16 vCPUs (Intel Xeon).", "RPBE single point, with a search for lower electronic states, in the DFT code, 3 runs (116 to 117 atoms): 311 to 2,330 s each on 16 vCPUs (AMD EPYC, Intel Xeon)."]}